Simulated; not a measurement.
{"formula": "Mo2AsP", "space_group": "Imm2", "property": "optical response and colour of a metal", "method": {"name": "r²SCAN", "program": "dft", "known_error": "In our tests on 21 metals, its reflectance near 633 nm missed the measured one by 4 percentage points in the median, but by 19 to 28 in copper, TiN and AuAl₂, and in an earlier test by 38 in VN."}, "notes": ["The spectrum is that of independent particles, without local fields or spin–orbit coupling. The free electrons' damping isn't calculated, but taken as 0.1 eV. The transitions between bands are smeared by 0.1 eV, and their lifetimes, which would smooth peaks and dips, are left out.", "A reflectance is a flat surface's at normal incidence, and the colour is that of its mirror reflection in daylight. They and ε are means over polarisations. The film is free-standing and has that mean ε, and the sunlight is AM1.5G. The sphere is far smaller than the wavelength, and a value for a range is a mean over photon energy.", "The lowest plasmon is taken as the first energy at which ε₁ rises through zero with an ε₂ under 2, or under 5 if that zero is sharp. The strongest peak of energy loss can lie far higher. Over 8 eV ε₁ often grazes zero, so the plasmon can be many eV wide, and another zero could have counted. Its energy hasn't been tested against measurement."], "structure": {"cell": {"a": 3.27, "b": 3.272, "c": 11.453}, "sites": [["Mo", "2a", 0, 0, 0], ["Mo", "2b", 0, 0.5, 0.2631], ["As", "2a", 0, 0, 0.5891], ["P", "2b", 0, 0.5, 0.8398]], "relaxed_in": "r²SCAN", "starting_structure": "a calculated one from the Alexandria database"}, "values": {"unscreened_plasma_energy_of_free_electrons_eV": 4.18, "least_unscreened_plasma_energy_over_polarisations_eV": 3.85, "polarisation_of_plasmon_and_onset": "along b", "lowest_plasmon_eV": 22.15, "interband_onset_eV": null, "reflectance_percent": {"450 nm": 52, "550 nm": 51, "633 nm": 51, "650 nm": 50}, "permittivity_at_633_nm": {"ε1": 12, "ε2": 22}, "interband_ε2": {"0.5 eV": 39, "0.75 eV": 25, "1 eV": 20, "1.25 eV": 16, "1.5 eV": 16, "2 eV": 23, "3 eV": 13, "5 eV": 15}, "colour_CIELAB": {"L*": 76, "a*": 2, "b*": 0, "C*": 2}, "sunlight_absorbed_by_an_opaque_piece_percent": 49, "daylight_through_a_10_nm_film_percent": 21, "width_of_hyperbolic_range_eV": 0.0, "absorption_of_a_small_sphere_in_water_um2_per_um3": {"400 to 700 nm": 12, "700 to 1350 nm": 5.7}, "mean_interband_ε2_from_800_to_2500_nm": 22}, "ground_state": {"method": "r²SCAN", "program": "dft", "energy_above_hull_meV_per_atom": 68, "magnetic_order": "none"}, "notes_on_the_results": {"notes": ["The free electrons' plasma energy is 4.18 eV (3.9 along a, 4.5 along b and 4.1 along c). The plasmon is given for light polarised along b, where the crystal conducts best. That polarisation's ε₁ first rises through zero at 1.08 eV, but with an ε₂ of 14 that is too damped to count as a plasmon. The lowest zero that is sharp, or has little loss, is the plasmon at 22.15 eV.", "Up to 8 eV, the mean ε₂ of the transitions between bands has local peaks of 23 at 2.0 eV and 15 at 5.2 eV. For light polarised along b, the ε₂ of the transitions between bands is already over 1 at 0.3 eV, the lowest energy that is looked at, so no onset is given. A clear window, in which it stays under 1 just above the plasmon, is looked for only where the plasmon lies under 5 eV.", "At 633 nm, depending on the polarisation, it reflects 49% along a, 53% along b and 49% along c, a contrast of 4 points.", "Between 0.5 and 5 eV, a small sphere of it in water absorbs with its most prominent peak at 3.84 eV, where its cross-section for each volume is 26 μm² per μm³ and ε is 1.3 + 11i for the polarisation that absorbs most. The sphere's plasmon needs ε₁ near −3.5 and a small ε₂.", "From 5.56 eV to 6.64 eV, ε₁ is negative for one polarisation and positive for another, and that is the widest of several such stretches. But to count as hyperbolic it has to be larger in size than ε₂ in both, and no such range is 0.05 eV wide. Within that stretch it comes nearest at 6.08 eV, where ε is −0.17 + 14i along a, −2.1 + 13i along b and 2.5 + 12i along c."]}, "run_times": {"this_property": ["r²SCAN single point with independent-particle optics (4 atoms, 1,125 k-points, 55 bands, k·p interpolation between the k-points): 62 s on 4 vCPUs (AMD EPYC)."]}}